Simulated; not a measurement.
{"formula": "Zr6Ir7Al16", "space_group": "Fm-3m", "property": "Raman spectrum", "method": {"name": "harmonic modes at Γ, from force constants by displacements in r²SCAN", "program": "The DFT code, with our own scripts for the modes and their symmetries", "known_error": "In our tests on 8 metals, half of 23 measured Raman lines were met within 2.1%, but three were 13 to 15% off."}, "notes": ["The lines' areas aren't calculated.", "The magnetic order has less symmetry than the atoms, and the modes are averaged over its domains, so any splitting that it causes is left out.", "Scattering by magnons is left out.", "The k-points can move a metal's low modes far: in our tests a denser mesh raised one by half in one metal, and made a large imaginary one real in another.", "The values leave out spin–orbit coupling."], "caution": "Some of these results are doubtful; see the notes after them.", "structure": {"cell": {"a": 12.288}, "sites": [["Zr", "24e", 0.3107, 0, 0], ["Ir", "4a", 0, 0, 0], ["Ir", "24d", 0, 0.25, 0.25], ["Al", "32f", 0.1198, 0.1198, 0.1198], ["Al", "32f", 0.3364, 0.3364, 0.3364]], "relaxed_in": "r²SCAN", "starting_structure": "a calculated one from the Materials Project"}, "values": {"lines_allowed_by_symmetry": 11, "strongest_line_cm-1": null, "strongest_line_percent_of_area": null, "strongest_line_efficiency_1e-9_per_cm_per_sr": null, "total_efficiency_1e-9_per_cm_per_sr": null, "lines": [{"frequency_cm-1": 85, "symmetry": "Eg", "kinetic_energy_and_motion": "Zr 97%"}, {"frequency_cm-1": 141, "symmetry": "T2g", "kinetic_energy_and_motion": "Zr 78%, Al 22%"}, {"frequency_cm-1": 153, "symmetry": "A1g", "kinetic_energy_and_motion": "Zr 99%"}, {"frequency_cm-1": 253, "symmetry": "A1g", "kinetic_energy_and_motion": "Al 99%"}, {"frequency_cm-1": 254, "symmetry": "T2g", "kinetic_energy_and_motion": "Al 90%"}, {"frequency_cm-1": 273, "symmetry": "Eg", "kinetic_energy_and_motion": "Al 97%"}, {"frequency_cm-1": 289, "symmetry": "T2g", "kinetic_energy_and_motion": "Al 95%"}, {"frequency_cm-1": 301, "symmetry": "T2g", "kinetic_energy_and_motion": "Al 94%"}, {"frequency_cm-1": 380, "symmetry": "A1g", "kinetic_energy_and_motion": "Al 100%"}, {"frequency_cm-1": 394, "symmetry": "Eg", "kinetic_energy_and_motion": "Al 100%"}, {"frequency_cm-1": 402, "symmetry": "T2g", "kinetic_energy_and_motion": "Al 99%"}], "optical_modes_by_where_symmetry_allows_them": {"Raman": "3A1g + 3Eg + 5T2g", "infrared": "9T1u", "neither Raman nor infrared": "3A2u + 3Eu + 3T1g + 5T2u"}}, "ground_state": {"method": "r²SCAN", "program": "dft", "energy_above_hull_meV_per_atom": 0, "magnetic_order": "antiferromagnetic", "kind_of_order_is_decided_in_this_method": false}, "notes_on_the_results": {"notes": ["In r²SCAN the crystal has no gap, so any laser would be in resonance.", "A separate calculation of its harmonic spectrum, by frozen waves, found no imaginary mode at its own wavevectors.", "The remaining notes are on the crystal's structure and ground state.", "The magnetic order is undecided, since the lowest states are too close to rank with confidence. DFT often gives a metal weak moments that the real one lacks, so this one's may not be real."]}, "run_times": {"this_property": ["r²SCAN finite-difference Γ-point phonons with their ground state (58 atoms, 96 k-points, spin-polarised): 4.0 h on 16 vCPUs (AMD EPYC)."]}}